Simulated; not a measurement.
{"formula": "LaHoS3", "space_group": "P2_1/m", "property": "refractive index and optical absorption", "method": {"name": "r²SCAN by independent particles, moved to HSE06's gap, without excitons, local fields, phonons or spin–orbit coupling", "program": "our DFT code", "known_error": "We have no test with 4f electrons held in the core, and in our tests on 54 other crystals with direct gaps over 1.2 eV, it missed the refractive index measured below the gap by 3% on average."}, "notes": ["The 4f electrons of Ho are held in the core, so every transition from or to them is missing, and the real crystal can absorb light below these onsets. r²SCAN misplaces the f levels of La, so the transitions from or to them are unreliable.", "The onsets share the error of HSE06's gap. In our tests on six semiconductors with 4f electrons in the core, HSE06's gap was narrower than the measured one, mostly an edge of absorption, by 0.35 eV on average and by up to 0.6.", "The remaining notes are on the crystal's structure and ground state.", "Ho is calculated as trivalent, with its 4f electrons held in the core, so their moment and levels are left out. Its PAW file is pslibrary's, regenerated with an added f projector that was set by agreement with VASP."], "caution": "Some of these results are doubtful; see the notes after them.", "values": {"refractive_index_at_long_wavelengths": 2.56, "electronic_permittivity": 6.55, "refractive_index_at_589_nm": 2.76, "refractive_index_at_589_nm_by_polarisation": {"nearly perpendicular to the ab plane": 2.74, "along b": 2.75, "at 6° from a": 2.77}, "birefringence_at_long_wavelengths": 0.016, "birefringence_at_589_nm": 0.026, "abbe_number": null, "onset_of_direct_absorption_at_1_per_μm_eV": 2.42, "onset_above_band_gap_eV": 0.93, "onset_of_direct_absorption_at_10_per_μm_eV": 3.42, "direct_absorption_at_589_nm_per_μm": 0.26, "efficiency_of_an_ideal_solar_cell_0.5_μm_thick_by_direct_absorption_percent": 9.9}, "structure": {"cell": {"a": 11.103, "b": 4.013, "c": 21.688, "beta": 101.3}, "sites": [["La", "2e", 0.0914, 0.25, 0.3647], ["La", "2e", 0.1999, 0.25, 0.0365], ["La", "2e", 0.3094, 0.25, 0.2336], ["La", "2e", 0.6983, 0.25, 0.2663], ["Ho", "2e", 0.0291, 0.25, 0.85], ["Ho", "2e", 0.1806, 0.25, 0.5464], ["Ho", "2e", 0.4468, 0.25, 0.9166], ["Ho", "2e", 0.5223, 0.25, 0.5872], ["S", "2e", 0.0365, 0.25, 0.2296], ["S", "2e", 0.1249, 0.25, 0.6626], ["S", "2e", 0.2541, 0.25, 0.8243], ["S", "2e", 0.3647, 0.25, 0.4645], ["S", "2e", 0.4548, 0.25, 0.1343], ["S", "2e", 0.493, 0.25, 0.7195], ["S", "2e", 0.6429, 0.25, 0.0138], ["S", "2e", 0.6575, 0.25, 0.402], ["S", "2e", 0.7474, 0.25, 0.6725], ["S", "2e", 0.7948, 0.25, 0.8649], ["S", "2e", 0.9137, 0.25, 0.5354], ["S", "2e", 0.9423, 0.25, 0.0571]], "relaxed_in": "r²SCAN", "starting_structure": "a calculated one from the Materials Project"}, "ground_state": {"method": "r²SCAN", "program": "our DFT code", "energy_above_hull_meV_per_atom": 0, "magnetic_order_without_4f_moments": "none"}, "notes_on_the_results": {"notes": ["Every transition is moved up by 0.42 eV, which makes the least direct gap 1.49 eV, as in HSE06. That is also its band gap.", "The transition across r²SCAN's least direct gap, at Γ, is forbidden or nearly so: its Kane energy 2|p|²/m is under 0.01 eV. The first transition at that point whose mean Kane energy is 1 eV or more lies 1.63 eV higher.", "Direct absorption that is under 1 per μm, but can still matter in a thick piece, begins at the least direct gap of 1.49 eV.", "Some polarisation reaches 1 per μm at 2.33 eV, and at 2.57 eV all of them do, a spread of 0.23 eV. The first polarisation lies at 14° from a and the last along b, 90° apart.", "Up to 8 eV, the mean ε₂, smoothed by 0.1 eV, has a peak of 9.7 at 6.3 eV.", "Light of 589 nm lies above the direct gap, so the index there is the real part of a complex one, which we haven't tested and which can change fast with the wavelength. The mean index rises by 0.1663 from 656 to 486 nm, for an Abbe number of 10.6, which doesn't count, since the crystal absorbs at or near those wavelengths.", "Sunlight (AM1.5G) offers 29.4 mA/cm² above the band gap of 1.49 eV, of which a film 500 nm thick on a mirror, with no reflection at its front, absorbs 9.3. With only the radiative loss of a perfect absorber with that gap, a film's efficiency would be 9.9%.", "The remaining notes are on the crystal's structure and ground state.", "Learned potentials relaxed some other structures of this formula and put them higher, and DFT didn't calculate them, so one may still be lower.", "At its size, the gap in r²SCAN is typically 20 to 40% too narrow, by our tests, and can be under half the real one."]}, "run_times": {"this_property": ["Our DFT code, HSE06 single point with band energies (40 atoms, 6 k-points, bands at 3 k-points): 6.9 min on 32 vCPUs (AMD EPYC).", "Our DFT code, r²SCAN single point with independent-particle optics (40 atoms, 20 k-points, 10-point k-mesh for the optics, 470 bands, k·p interpolation between the k-points): 1.8 min on 16 vCPUs (AMD EPYC).", "Our DFT code, r²SCAN single point with independent-particle optics (40 atoms, 20 k-points, 1 k-point for the optics, 194 empty bands): 44 s on 16 vCPUs (AMD EPYC).", "Together these used 4.4 vCPU-hours."]}}